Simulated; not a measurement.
{"formula": "WCoNi4", "space_group": "C2/m", "property": "relaxed structure and formation energy", "method": {"name": "r²SCAN", "program": "dft", "known_error": "On magnetic metals in our tests, it missed measured formation enthalpies by 0.08 eV per atom and volumes by 2% on average. Its competing phases and elements may have used any of our builds. Put on one zero, their energies agreed within 0.13 meV per atom in nine of ten, but about one magnetic run in fifty ended in another state."}, "notes": ["A learned potential took the relaxation's first steps, and DFT finished it. No distortion of lower symmetry was looked for, except any that an order of spins or orbitals brings, so the crystal may be unstable against one.", "The values with spin–orbit coupling rest on a further run, with no atom moved and the spins started along c. All the others leave it out.", "The hull is built from a list of measured and predicted phases of these elements, in the same method. Most of those were relaxed by a learned potential and then loosely by DFT, which in a few left the potential's cell as it was.", "In our tests the cohesive energies of 22 transition metals missed by 0.4 eV per atom on average, and a compound carries its elements' errors in proportion.", "The states at the Fermi level are averaged over about 0.1 eV.", "A label such as Ni1 counts that element's sites, in the structure's order.", "The formation energy is relative to bcc W, ferromagnetic fcc Co (lower in r²SCAN than its usual form) and ferromagnetic fcc Ni.", "Our list of phases has no other structure of this formula, so none was compared.", "r²SCAN puts the magnetic metals Cr, Fe and Co too low in energy beside many of their compounds, so one that has been made can seem unstable, most of all where that element is among its competing phases. In our tests, the formation energies of CoSb, Co₂P, Zr₂Co, HfCo₂, FeGe, FeSi and Cr₃Si lay about 0.1 to 0.2 eV per atom above measured ones, but those of Pt's alloys with Cr or Fe (CrPt₃, FePt, FePt₃ and Fe₃Pt) lay about as far below.", "r²SCAN can give a metal moments that are too large, or that the real one lacks, and can choose the wrong order."], "values": {"formation_energy_eV_per_atom": 0.006, "energy_above_hull_meV_per_atom": 60, "cohesive_energy_eV_per_atom": 5.21, "band_gap_eV": 0.0, "states_at_fermi_level_per_eV_per_atom": 0.61, "unenhanced_sommerfeld_coefficient_mJ_per_K2_per_mol_of_atoms": 1.44, "density_g_per_cm3": 11.67, "volume_Å3_per_atom": 11.33, "magnetic_order": "ferromagnetic", "kind_of_order_is_decided_in_this_method": true, "net_moment_μB_per_formula_unit": 3.09, "formation_energy_with_spin_orbit_eV_per_atom": 0.011, "band_gap_with_spin_orbit_eV": 0.0, "states_at_fermi_level_with_spin_orbit_per_eV_per_atom": 0.64, "dimensions_of_bonding": 3, "is_polar": false, "nearest_neighbours_Å": {"Ni–Ni": 2.48, "Co–Ni": 2.49, "W–Ni": 2.51}, "neighbours": {"W": "10 Ni (4 at 2.51, 2 at 2.52 and 4 at 2.53 Å) and 2 Co at 2.54 Å [cuboctahedron]", "Co": "10 Ni (2 at 2.49, 4 at 2.52 and 4 at 2.53 Å) and 2 W at 2.54 Å [cuboctahedron]", "Ni1": "7 Ni at 2.48 to 2.54 Å, 3 W (2 at 2.51 and 1 at 2.52 Å) and 2 Co at 2.52 Å [cuboctahedron]", "Ni2": "3 Co (1 at 2.49 and 2 at 2.53 Å), 7 Ni at 2.51 to 2.54 Å and 2 W at 2.53 Å [cuboctahedron]"}, "lowest_mixture_of_other_formulas": [{"formula": "WNi4", "space_group": "I4/m", "share_of_atoms": 0.556, "formation_energy_eV_per_atom": -0.061, "structure_is_from": "the Materials Project"}, {"formula": "Co3Ni", "space_group": "P6_3/mmc", "share_of_atoms": 0.222, "formation_energy_eV_per_atom": -0.021, "structure_is_from": "the Materials Project"}, {"formula": "WNi3", "space_group": "Pmmn", "share_of_atoms": 0.222, "formation_energy_eV_per_atom": -0.068, "structure_is_by_analogy": true}], "energy_above_that_mixture_meV_per_atom": 60}, "structure": {"cell": {"a": 4.374, "b": 7.51, "c": 4.38, "beta": 109.07}, "sites": [["W", "2a", 0, 0, 0], ["Co", "2d", 0, 0.5, 0.5], ["Ni", "4g", 0, 0.335, 0], ["Ni", "4h", 0, 0.1681, 0.5]], "relaxed_in": "r²SCAN", "before_relaxation": {"source": "a calculated one from the Alexandria database", "space_group": "C2/m", "cell": {"a": 4.426, "b": 7.585, "c": 4.425, "beta": 109.79}, "sites": [["W", "2a", 0, 0, 0], ["Co", "2d", 0, 0.5, 0.5], ["Ni", "4g", 0, 0.3348, 0], ["Ni", "4h", 0, 0.1684, 0.5]]}}, "run_times": {"relaxation_and_ground_state": ["The learned potential PET-OMat, first guess at the structure, which DFT may not use (6 atoms): 9 s on 4 vCPUs (AMD EPYC).", "r²SCAN single point, 7 runs (6 atoms): from 12 s (9×9×9 k-mesh, light settings) to 24 s (672 k-points, spin-polarised, light settings) on 4 vCPUs (AMD EPYC), summing to 2.2 min.", "r²SCAN single point, 13 runs (spin-polarised): from 8 s (6 atoms, 800 k-points, light settings) to 84 s (24 atoms, 400 k-points) on 16 vCPUs (AMD EPYC), summing to 5.3 min.", "r²SCAN relaxation, 4 runs (spin-polarised, 5 steps): from 16 s (6 atoms, 576 k-points) to 66 s (24 atoms, 168 k-points) on 16 vCPUs (AMD EPYC), summing to 2.9 min.", "r²SCAN single point with band energies, 2 runs (6 atoms, 1,452 k-points, bands at 470 k-points, spin-polarised): 26 s each on 16 vCPUs (AMD EPYC).", "r²SCAN single point with density of states (6 atoms, 294 k-points, 2,352-point k-mesh for the density of states, spin-polarised): 16 s on 16 vCPUs (AMD EPYC).", "r²SCAN+SOC single point with density of states (6 atoms, 294 k-points, 2,352-point k-mesh for the density of states): 34 s on 16 vCPUs (AMD EPYC).", "Together these used 2.8 vCPU-hours."]}}